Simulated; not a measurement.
{"formula": "AsPO5", "space_group": "P2_12_12_1", "property": "large polarons", "method": {"name": "r²SCAN, by Fröhlich's model and Feynman's solution of it, from the band masses, the Born charges and the vibrations at Γ", "program": "dft", "known_error": "In our tests on six simple semiconductors and halides, the electrons' coupling lay within 20% of the value that follows from measurements in five (listed by Devreese, arXiv:cond-mat/0004497) and was half of it in CuCl (whose measured phonon we took from memory), and holes, edges of d or f bands and compounds of Pb, Bi or Po weren't tested."}, "notes": ["Spin–orbit coupling is left out. Where an edge is made of the levels of As, other than s levels, it can change that carrier's mass severalfold, and the other values change with the mass.", "Masses are in electron masses, at the polar phonons' energy from each band edge, and α is the Fröhlich coupling. The model leaves out short-range forces, which can trap a carrier whatever its α.", "Here k is in the reciprocal vectors of the cell that is given.", "The remaining notes are on the crystal's structure and ground state.", "The gap in r²SCAN is typically 20 to 30% too narrow, by our tests."], "caution": "Some of these results are doubtful; see the notes after them.", "structure": {"cell": {"a": 4.549, "b": 8.181, "c": 8.471}, "sites": [["As", "4a", 0.1229, 0.1501, 0.4017], ["P", "4a", 0.1121, 0.534, 0.7828], ["O", "4a", 0.0436, 0.5037, 0.9597], ["O", "4a", 0.0886, 0.82, 0.0394], ["O", "4a", 0.1571, 0.5964, 0.2465], ["O", "4a", 0.1636, 0.0206, 0.8216], ["O", "4a", 0.2136, 0.7117, 0.7521]], "relaxed_in": "r²SCAN", "starting_structure": "a measured one from the Crystallography Open Database"}, "values": {"electron_frohlich_coupling": 1.84, "electron_polaron_binding_meV": 164, "electron_polaron_mass_m_e": 0.74, "hole_frohlich_coupling": 7.22, "hole_polaron_binding_meV": null, "hole_polaron_mass_m_e": null, "mean_longitudinal_polar_phonon_meV": 87}, "ground_state": {"method": "r²SCAN", "program": "dft", "energy_above_hull_meV_per_atom": 0, "magnetic_order": "none"}, "notes_on_the_results": {"notes": ["ε∞ is 3.08 and ε₀ is 7.88, and 1/ε∞ − 1/ε₀, as a mean over directions, is 0.197. The longitudinal polar modes that screen most lie between 46 and 143 meV. One mean stands for them only roughly.", "Electrons, at Γ: the conductivity mass is 0.52, and α uses ⟨√m⟩² = 0.53. Summed over the polar modes, α is 1.84, and with a mean phonon of 87 meV the length √(ħ/2mω) is 9.1 Å. The polaron is bound by 164 meV, and its mass is 0.74.", "Holes, at the zone-boundary point k = (0, 0.5, 0): the conductivity mass is 5.8, and α uses ⟨√m⟩² = 8.2, over 2 bands. Summed over the polar modes, α is 7.22, and with a mean phonon of 87 meV the length √(ħ/2mω) is 2.3 Å. The polaron is bound by 735 meV, and its mass is 760. With the band's anisotropy, the coupling is taken to add to the polaron's mass as α = 10.31 would in a round band. The bands' mixing, which is left out, would make the polaron heavier. By direction and band, the masses run from about 2.0 to 38 or more, so one mass stands for them only roughly. The polaron's binding and mass count as no value, since so strongly coupled a carrier may well trap itself and hop, which a large polaron's model doesn't describe. At Γ the valence bands are within 0.04 eV of this edge, which a parabola with that conductivity mass wouldn't be, so the holes' values are rough.", "The remaining notes are on the crystal's structure and ground state.", "An estimate puts this formula's other structure higher. It rests on a stored DFT result in the DFT code's r²SCAN+rVV10, shifted by a fit to the scale of the DFT code's r²SCAN. Only the shift depends on a structure that a learned potential relaxed."]}, "run_times": {"this_property": ["r²SCAN DFPT Γ-point phonons, permittivity and Born charges with their ground state (28 atoms, 45 k-points, further k-points of its own for the field's response): 99 s on 16 vCPUs (AMD EPYC).", "r²SCAN single point with band energies, 2 runs (28 atoms, 45 k-points, bands at 56 k-points): 21 to 24 s each on 16 vCPUs (AMD EPYC).", "Together these used 38 vCPU-minutes."]}}